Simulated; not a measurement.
{"formula": "Zn2Al3CrO8", "space_group": "R-3m", "property": "phonon spectrum", "method": {"name": "harmonic phonons by finite displacements in r²SCAN+U", "program": "The DFT code for the forces and phonopy 4.13 for the interpolation, with our own scripts for the force constants and sums", "known_error": "In our tests of r²SCAN on magnetic insulators, mostly with a U, the highest optical frequency at Γ, without any longitudinal shift, was typically 1% from the measured one and at worst 35% (17 crystals), and the entropy, which lacks the spins' part, up to 22% too low (4)."}, "notes": ["The force constants are from frozen waves at 6 distinct wavevectors, on a superlattice that is at least 11 Å across.", "Its magnetic state has less symmetry than its space group, as has any distortion that comes with it, which can split modes, and where it makes two kinds of one named point, the softer is listed.", "The LO–TO splitting is from Born charges and ε∞ found by perturbation theory with PBEsol+U, on the crystal as relaxed in PBEsol+U, with a U of 2.8 eV on Cr, so the longitudinal modes and the highest frequency are less sure than the rest.", "The optical frequencies at Γ are without the shift of the longitudinal modes.", "The sums over the modes are given whether or not the crystal survives to each temperature, and leave out anharmonicity, thermal expansion and the spins' part.", "An instability between the calculated wavevectors could be missed, as could a weak one to a uniform strain.", "The Debye temperature is that of a Debye spectrum with the same mean frequency, and can lie far from the usual one, which rests on the sound waves.", "The dispersion's lines are in the reciprocal axes of the conventional cell, and run from Γ up to the wave that doubles the primitive cell. A point with * is interpolated, which is least sure for the lowest branches, and can make a real mode imaginary. At ζ = 0 the longitudinal modes have their shift for that direction. The moments make some equivalent directions unlike. Each line is only one of those, and its indices don't say which.", "Wavevectors q are in the reciprocal axes of the conventional cell.", "The remaining notes are on the crystal's structure and ground state.", "In our tests on oxides, the gap in r²SCAN with a U missed measured ones by 0.5 eV on average, and was about as often too wide as too narrow.", "r²SCAN+U can choose the wrong magnetic order, or give one to a crystal that really has none."], "structure": {"cell": {"a": 5.728, "c": 14.258}, "sites": [["Zn", "6c", 0, 0, 0.3739], ["Al", "9d", 0.5, 0, 0.5], ["Cr", "3a", 0, 0, 0], ["O", "6c", 0, 0, 0.2362], ["O", "18h", 0.1505, 0.8495, 0.0917]], "relaxed_in": "r²SCAN+U (U = 1 eV on Cr)", "starting_structure": "a calculated one, made by putting other elements into a structure from the Materials Project or the Crystallography Open Database and relaxing it with the learned potential PET-OMat"}, "values": {"has_imaginary_modes": false, "highest_frequency_cm-1": 800, "optical_frequencies_at_gamma_cm-1": [188, 189, 189, 203, 211, 211, 237, 237, 256, 370, 370, 370, 373, 373, 446, 446, 455, 459, 459, 473, 473, 486, 487, 516, 522, 522, 525, 525, 584, 584, 628, 632, 641, 641, 649, 649, 653, 736, 752], "highest_longitudinal_frequency_at_gamma_cm-1": 789, "frequencies_at_zone_boundary_cm-1": {"q = (1/2, 0, 1/2)": [118, 118, 149, 150, 175, 208, 209, 212, 232, 284, 325, 337, 339, 341, 389, 408, 418, 423, 433, 442, 449, 457, 460, 489, 496, 503, 515, 525, 546, 548, 559, 579, 579, 615, 619, 627, 631, 631, 701, 723, 750, 773], "q = (0, 0, 3/2)": [124, 124, 149, 149, 180, 209, 219, 219, 246, 278, 278, 332, 334, 341, 341, 392, 392, 407, 454, 454, 458, 458, 466, 489, 489, 511, 511, 553, 559, 560, 567, 567, 573, 623, 630, 630, 631, 631, 691, 737, 739, 800], "q = (0, 1/2, 1)": [148, 150, 157, 163, 190, 190, 204, 222, 280, 294, 324, 331, 338, 353, 355, 377, 407, 422, 430, 453, 454, 459, 465, 494, 504, 507, 510, 524, 544, 546, 589, 600, 605, 611, 626, 631, 637, 646, 695, 701, 730, 746]}, "dispersion_cm-1": {"(ζ, 0, 0)": {"ζ = 0": [0, 0, 0, 188, 189, 189, 203, 211, 221, 237, 237, 256, 370, 370, 370, 373, 373, 446, 446, 455, 459, 466, 473, 486, 487, 493, 516, 522, 522, 525, 584, 584, 608, 628, 632, 641, 641, 649, 653, 736, 752, 766], "ζ = 3/4*": [110, 139, 162, 167, 174, 191, 221, 243, 244, 262, 273, 284, 340, 364, 384, 410, 411, 413, 438, 446, 455, 456, 473, 485, 495, 508, 510, 540, 540, 548, 564, 586, 593, 612, 619, 628, 629, 648, 703, 729, 746, 763], "ζ = 3/2": [148, 150, 157, 163, 190, 190, 204, 222, 280, 294, 324, 331, 338, 353, 355, 377, 407, 422, 430, 453, 454, 459, 465, 494, 504, 507, 510, 524, 544, 546, 589, 600, 605, 611, 626, 631, 637, 646, 695, 701, 730, 746]}, "(ζ, ζ, 0)": {"ζ = 0": [0, 0, 0, 188, 189, 189, 203, 211, 221, 237, 237, 256, 370, 370, 370, 373, 373, 446, 446, 455, 459, 466, 473, 486, 487, 493, 516, 522, 522, 525, 584, 584, 608, 628, 632, 641, 641, 649, 653, 736, 752, 766], "ζ = 1/3*": [132, 154, 161, 164, 176, 191, 207, 255, 262, 276, 299, 299, 357, 369, 391, 402, 423, 425, 432, 434, 441, 448, 470, 483, 504, 515, 518, 530, 534, 534, 575, 590, 601, 602, 614, 624, 637, 652, 692, 727, 739, 747], "ζ = 1/2": [148, 150, 157, 163, 190, 190, 204, 222, 280, 294, 324, 331, 338, 353, 355, 377, 407, 422, 430, 453, 454, 459, 465, 494, 504, 507, 510, 524, 544, 546, 589, 600, 605, 611, 626, 631, 637, 646, 695, 701, 730, 746]}, "(0, 0, ζ)": {"ζ = 0": [0, 0, 0, 188, 189, 189, 211, 211, 212, 237, 237, 256, 370, 370, 370, 373, 373, 446, 446, 459, 459, 473, 473, 478, 486, 487, 522, 522, 525, 525, 584, 584, 584, 632, 641, 641, 649, 649, 653, 736, 752, 789], "ζ = 3/4*": [76, 76, 150, 175, 175, 187, 218, 218, 237, 250, 251, 251, 357, 357, 384, 384, 387, 432, 449, 449, 461, 461, 478, 483, 483, 514, 514, 523, 538, 538, 581, 581, 582, 610, 633, 633, 643, 643, 686, 732, 750, 794], "ζ = 3/2": [124, 124, 149, 149, 180, 209, 219, 219, 246, 278, 278, 332, 334, 341, 341, 392, 392, 407, 454, 454, 458, 458, 466, 489, 489, 511, 511, 553, 559, 560, 567, 567, 573, 623, 630, 630, 631, 631, 691, 737, 739, 800]}}, "density_of_states": {"bin_width_cm-1": 40, "percent_of_modes": [0, 0, 1, 5, 8, 5, 5, 3, 5, 5, 8, 9, 10, 7, 6, 10, 3, 2, 6, 1]}, "mean_frequency_cm-1": 440, "mean_frequency_by_element_cm-1": {"Zn": 200, "Al": 425, "Cr": 345, "O": 518}, "debye_temperature_of_the_mean_frequency_K": 845, "widest_gap_cm-1": 0, "zero_point_energy_meV_per_atom": 81.9, "vibrational_free_energy_meV_per_atom": {"50 K": 82, "100 K": 81, "200 K": 76, "298 K": 66, "600 K": 0, "1000 K": -141}, "vibrational_entropy_J_per_K_mol_atoms": {"50 K": 0.3, "100 K": 2.1, "200 K": 7.6, "298 K": 13.5, "600 K": 27.6, "1000 K": 39.5}, "isochoric_heat_capacity_J_per_K_mol_atoms": {"50 K": 1.1, "100 K": 4.5, "200 K": 12.1, "298 K": 17.1, "600 K": 22.5, "1000 K": 24.0}, "isochoric_specific_heat_at_298_K_J_per_g_K": 0.611, "mean_on_site_force_constant_N_per_m": {"Zn": 190, "Al": 323, "Cr": 438, "O": 273}, "rms_displacement_along_one_axis_at_298_K_Å": {"Zn": 0.065, "Al": 0.058, "Cr": 0.053, "O": 0.062}, "rms_displacement_along_one_axis_at_0_K_Å": {"Zn": 0.038, "Al": 0.042, "Cr": 0.034, "O": 0.048}, "rms_displacement_by_axis_at_298_K_Å": {"Zn": {"c": 0.065, "perpendicular to c": 0.065}, "Al": {"c": 0.06, "perpendicular to c": 0.057}, "Cr": {"c": 0.048, "perpendicular to c": 0.055}, "O": {"c": 0.062, "perpendicular to c": 0.062}}}, "ground_state": {"method": "r²SCAN+U", "program": "dft", "energy_above_hull_meV_per_atom": 2, "magnetic_order": "antiferromagnetic"}, "notes_on_the_results": {"notes": ["The zone's boundary is listed only where a wave doubles the cell. The softest mode there has 40% of its kinetic energy on Zn, 27% on O, 19% on Al and 14% on Cr, and moves the atoms mostly along c.", "The spectrum has no gap wider than 6 cm⁻¹.", "The forces are those of its calculated antiferromagnetic order at 0 K."]}, "run_times": {"this_property": ["r²SCAN+U single point (28 atoms, 32 k-points, spin-polarised): 29 s on 4 vCPUs (AMD EPYC).", "r²SCAN+U single point, 119 runs (spin-polarised): from 7 s (28 atoms, 32 k-points) to 27 s (56 atoms, 16 k-points) on 16 vCPUs, summing to 33 min.", "PBEsol+U single point (28 atoms, 36 k-points, spin-polarised): 15 s on 4 vCPUs (AMD EPYC).", "PBEsol+U single point (28 atoms, 150 k-points, spin-polarised): 16 s on 16 vCPUs (AMD EPYC).", "PBEsol+U relaxation (28 atoms, 36 k-points, spin-polarised, 5 steps): 11 s on 16 vCPUs (AMD EPYC).", "PBEsol+U single point with band energies, 3 runs (28 atoms, 150 k-points, spin-polarised): from 11 s (bands at 10 k-points) to 25 s (bands at 97 k-points) on 16 vCPUs (AMD EPYC), summing to 57 s.", "PBEsol+U DFPT permittivity and Born charges with their ground state (28 atoms, 36 k-points, further k-points of its own for the field's response, spin-polarised): 28 s on 16 vCPUs (AMD EPYC).", "phonopy, phonon spectrum and thermal properties from given force constants (14 atoms): 10 s on 4 vCPUs (AMD EPYC).", "phonopy, phonon density of states from given force constants (14 atoms): 5 s on 4 vCPUs (AMD EPYC).", "phonopy, phonon dispersion from given force constants (14 atoms): 2 s on 4 vCPUs (AMD EPYC).", "Together these used 9.4 vCPU-hours."]}}